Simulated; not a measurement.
{"formula": "MgV3O(PO4)3", "space_group": "P2_1", "property": "refractive index and optical absorption", "method": {"name": "r²SCAN+U by independent particles, moved to HSE06's gap, without excitons, local fields, phonons or spin–orbit coupling", "program": "dft", "known_error": "We have no test on magnets, and in our tests on 54 other crystals with direct gaps over 1.2 eV, it missed the refractive index measured below the gap by 3% on average."}, "notes": ["HSE06 can hold up moments and open a false gap in a compound that is really a metal, as many with one d electron or a mixed valence are.", "The onsets share the error of HSE06's gap. In our tests on seven magnetic oxides of Ti or V, HSE06's gap was 0.9 to 2.2 eV wider than the measured one.", "Coordinates of k are in the reciprocal axes of the conventional cell.", "The remaining notes are on the crystal's structure and ground state.", "In our tests on oxides, the gap in r²SCAN with a U missed measured ones by 0.5 eV on average, and was about as often too wide as too narrow.", "r²SCAN+U can choose the wrong magnetic order, or give one to a crystal that really has none.", "With a U, an order of the d orbitals can distort a crystal far more than it really does."], "caution": "Some of these results are doubtful; see the notes after them.", "structure": {"cell": {"a": 7.335, "b": 6.264, "c": 10.598, "beta": 100.33}, "sites": [["Mg", "2a", 0.1201, 0, 0.1444], ["V", "2a", 0.1371, 0.0008, 0.7993], ["V", "2a", 0.2726, 0.5031, 0.4465], ["V", "2a", 0.4994, 0.2529, 0.0006], ["P", "2a", 0.1924, 0.5024, 0.1222], ["P", "2a", 0.2234, 0.5014, 0.7694], ["P", "2a", 0.2768, 0.0025, 0.5185], ["O", "2a", 0.0036, 0.9974, 0.9607], ["O", "2a", 0.0968, 0.6873, 0.797], ["O", "2a", 0.098, 0.3154, 0.798], ["O", "2a", 0.1504, 0.5059, 0.258], ["O", "2a", 0.1544, 0.0024, 0.6207], ["O", "2a", 0.2315, 0.1988, 0.4317], ["O", "2a", 0.2315, 0.8073, 0.4309], ["O", "2a", 0.2773, 0.5021, 0.6399], ["O", "2a", 0.2894, 0.7138, 0.0998], ["O", "2a", 0.2923, 0.2913, 0.103], ["O", "2a", 0.3727, 0.0059, 0.9106], ["O", "2a", 0.3991, 0.5023, 0.8765], ["O", "2a", 0.4821, 0.0027, 0.5848]], "relaxed_in": "r²SCAN+U (U = 1 eV on V)", "starting_structure": "a calculated one from the Alexandria database"}, "values": {"refractive_index_at_long_wavelengths": 1.8, "electronic_permittivity": 3.23, "refractive_index_at_589_nm": 1.9, "refractive_index_at_589_nm_by_polarisation": {"at 29° from c": 1.78, "at 39° from a": 1.94, "along b": 1.97}, "birefringence_at_long_wavelengths": 0.091, "birefringence_at_589_nm": 0.19, "abbe_number": null, "onset_of_direct_absorption_at_1_per_μm_eV": 2.34, "onset_above_band_gap_eV": 0.0, "onset_of_direct_absorption_at_10_per_μm_eV": 2.76, "direct_absorption_at_589_nm_per_μm": 0, "efficiency_of_an_ideal_solar_cell_0.5_μm_thick_by_direct_absorption_percent": 14.8}, "ground_state": {"method": "r²SCAN+U", "program": "dft", "energy_above_hull_meV_per_atom": 61, "magnetic_order": "ferromagnetic", "kind_of_order_is_decided_in_this_method": false}, "notes_on_the_results": {"notes": ["Every transition is moved up by 1.47 eV, which makes the least direct gap 2.34 eV, as in HSE06. That is also its band gap.", "The transition across r²SCAN+U's least direct gap, at the zone-boundary point k = (0.5, 0, −0.5), is weak: its Kane energy 2|p|²/m is 0.06 eV, as a mean over polarisations. No transition at that point up to 3.0 eV higher has a mean Kane energy of 1 eV.", "Some polarisation reaches 1 per μm at 2.34 eV, and at 2.99 eV all of them do, a spread of 0.65 eV. The first polarisation lies along b and the last at 14° from c, 90° apart. In between, the strongest absorption falls back to 1.8 per μm, at 2.92 eV.", "Up to 9 eV, the mean ε₂, smoothed by 0.1 eV, has peaks of 1.1 at 2.8 eV and 1.2 at 5.3 eV.", "The mean index rises by 0.0377 from 656 to 486 nm, for an Abbe number of 23.8, which doesn't count, since the crystal absorbs at or near those wavelengths.", "Sunlight (AM1.5G) offers 8.4 mA/cm² above the band gap of 2.34 eV, of which a film 500 nm thick on a mirror, with no reflection at its front, absorbs 7.9. With only the radiative loss of a perfect absorber with that gap, a film's efficiency would be 14.8%. That is as uncertain as the absorption near the edge.", "The shift exceeds the gap that it corrects, so the strength of the absorption near the edge is uncertain. Where that absorption is strong, the index is uncertain too, even at long wavelengths. In a magnet one shift for all transitions is crude, and those within an ion's own shell, which colour many such crystals, are missing.", "The remaining notes are on the crystal's structure and ground state.", "The crystal's structure is within 0.1 Å of space group P2_1/m.", "The crystal's relaxation began in space group P2_1/m with 40 atoms in the primitive cell, and didn't keep that symmetry.", "The magnetic order is undecided, since the lowest states are too close to rank with confidence."]}, "run_times": {"this_property": ["HSE06 single point with band energies (40 atoms, 18 k-points, bands at 6 k-points, spin-polarised): 3.0 min on 16 vCPUs (AMD EPYC).", "r²SCAN+U single point with independent-particle optics (40 atoms, 80 k-points, 286 bands, k·p interpolation between the k-points, spin-polarised): 3.8 min on 16 vCPUs (AMD EPYC).", "r²SCAN+U single point with independent-particle optics (40 atoms, 80 k-points, 1 k-point for the optics, 80 empty bands, spin-polarised): 4.0 min on 16 vCPUs (AMD EPYC).", "Together these used 2.9 vCPU-hours."]}}